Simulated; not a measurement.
{"formula": "Pb3Zn3V2PoO14", "space_group": "P321", "property": "electric field gradients and quadrupole couplings", "method": {"name": "r²SCAN", "program": "dft", "known_error": "In our tests on 74 crystals, 83 quadrupole couplings of various elements lay typically 10% from the measured ones, and within 25% four times in five, though small ones can be far off."}, "notes": ["The gradients are for atoms at rest. Vzz is the tensor's principal value of largest size. A coupling is the size of eQVzz/h, for the isotope's tabulated quadrupole moment Q (Stone, IAEA, INDC(NDS)-0833, 2021). A site's number counts its element's sites in the structure's order.", "Spin–orbit coupling is left out, which can move the gradients at and beside Pb and Po. In our tests it moved some heavy elements' by next to nothing, and Bi's in Bi₂Se₃ by over half.", "We haven't compared a gradient at Pb and Po with measurement, so the known error doesn't cover it.", "The remaining notes are on the crystal's structure and ground state.", "Nearly all the compounds of Po from which the hull is built are copies of like elements' compounds, so a missing competing phase is likelier than usual.", "In our tests on thirteen oxides of pentavalent V, the gap in r²SCAN was from 13% narrower than the measured one to 30% wider, and more often wider."], "caution": "Some of these results are doubtful; see the notes after them.", "structure": {"cell": {"a": 8.648, "c": 5.235}, "sites": [["Pb", "3e", 0.4019, 0, 0], ["Zn", "3f", 0.7535, 0, 0.5], ["V", "2d", "1/3", "2/3", 0.5565], ["Po", "1a", 0, 0, 0], ["O", "2d", "1/3", "2/3", 0.236], ["O", "6g", 0.0867, 0.2214, 0.2249], ["O", "6g", 0.1804, 0.7192, 0.6809]], "relaxed_in": "r²SCAN", "starting_structure": "a guess, made by putting other elements into another crystal's structure, with its cell estimated from like compounds, by learned potentials and a fit to DFT's volumes"}, "values": {"sites": {"Pb": {"Vzz_1e21_V_per_m2": -32.5, "asymmetry": 0.55}, "Zn": {"Vzz_1e21_V_per_m2": -4.77, "asymmetry": 0.72, "isotope": "67Zn", "quadrupole_coupling_size_MHz": 14.1, "highest_NQR_line_MHz": 3.9}, "V": {"Vzz_1e21_V_per_m2": -1.92, "asymmetry": 0.0, "Vzz_axis": "along c (towards a neighbouring O)", "isotope": "51V", "quadrupole_coupling_size_MHz": 2.41, "highest_NQR_line_MHz": 0.517}, "Po": {"Vzz_1e21_V_per_m2": 1.18, "asymmetry": 0.0}, "O1": {"Vzz_1e21_V_per_m2": -0.065, "asymmetry": 0.0, "isotope": "17O", "quadrupole_coupling_size_MHz": 0.041, "highest_NQR_line_MHz": 0.012}, "O2": {"Vzz_1e21_V_per_m2": 10.4, "asymmetry": 0.84, "isotope": "17O", "quadrupole_coupling_size_MHz": 6.41, "highest_NQR_line_MHz": 1.74}, "O3": {"Vzz_1e21_V_per_m2": 2.14, "asymmetry": 0.68, "isotope": "17O", "quadrupole_coupling_size_MHz": 1.32, "highest_NQR_line_MHz": 0.368}}}, "ground_state": {"method": "r²SCAN", "program": "dft", "energy_above_hull_meV_per_atom": 11, "magnetic_order": "none"}, "notes_on_the_results": {"notes": ["By Löwdin's projections, V's d orbitals hold 3.29 electrons, and dxy + dx²−y² − (dxz + dyz)/2 − dz² is −0.06, with z along the axis of Vzz. These counts move charge from anions to cations, so they compare only between sites with like neighbours, and to about 0.03 electron. A positive imbalance makes Vzz more positive, but uneven p orbitals, which aren't counted, often outweigh it.", "Where the asymmetry is near 1, Vzz's sign and axis say little."]}, "run_times": {"this_property": ["r²SCAN single point with electric field gradients (23 atoms, 144 k-points): 79 s on 4 vCPUs (Intel Xeon).", "r²SCAN single point (23 atoms, 144 k-points): 1.7 min on 4 vCPUs (Intel Xeon).", "Together these used 12 vCPU-minutes."]}}